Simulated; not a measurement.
{"formula": "ZrNiSb", "space_group": "P-6m2", "property": "electric field gradients and quadrupole couplings", "method": {"name": "r²SCAN", "program": "our DFT code", "known_error": "In our tests on 74 crystals, 83 quadrupole couplings of various elements lay typically 10% from the measured ones, and within 25% four times in five, though small ones can be far off."}, "notes": ["The gradients are for atoms at rest. Vzz is the tensor's principal value of largest size. A coupling is the size of eQVzz/h, for the isotope's tabulated quadrupole moment Q (Stone, IAEA, INDC(NDS)-0833, 2021).", "Spin–orbit coupling is left out, which can move the gradients at and beside Sb. In our tests it moved some heavy elements' by next to nothing, and Bi's in Bi₂Se₃ by over half.", "The gradient at Ni is less sure than the known error says. In our repeats of gradients over 0.3 × 10²¹ V/m² that passed our other checks, our DFT code's and VASP's sizes differed by over a quarter at 17 of 48 sites of Ni and 12 of 44 of Ir, against 4% of all others."], "caution": "Some of these results are doubtful; see the notes after them.", "values": {"sites": {"Zr": {"Vzz_1e21_V_per_m2": -0.99, "asymmetry": 0.0, "isotope": "91Zr", "quadrupole_coupling_size_MHz": 4.19, "highest_NQR_line_MHz": 1.26}, "Ni": {"Vzz_1e21_V_per_m2": -3.04, "asymmetry": 0.0, "isotope": "61Ni", "quadrupole_coupling_size_MHz": 11.9, "highest_NQR_line_MHz": 5.95}, "Sb": {"Vzz_1e21_V_per_m2": 2.22, "asymmetry": 0.0, "Vzz_axis": "along c", "isotope": "121Sb", "quadrupole_coupling_size_MHz": 29.1, "highest_NQR_line_MHz": 8.74}}}, "structure": {"cell": {"a": 4.154, "c": 3.737}, "sites": [["Zr", "1a", 0, 0, 0], ["Ni", "1d", "1/3", "2/3", 0.5], ["Sb", "1f", "2/3", "1/3", 0.5]], "relaxed_in": "r²SCAN", "starting_structure": "a guess, made by putting other elements into a known structure and scaling its cell"}, "ground_state": {"method": "r²SCAN", "program": "our DFT code", "energy_above_hull_meV_per_atom": 138, "magnetic_order": "none"}, "notes_on_the_results": {"notes": ["By Löwdin's projections, Sb's p orbital along the axis of Vzz holds 1.30 electrons, and the two across it 1.26 each on average. These counts move charge from anions to cations, so they compare only between sites with like neighbours, and to about 0.03 electron. In our tests an imbalance of under 0.2 electron followed the gradient poorly.", "At Zr and Ni, a coarser mesh of k-points may change the gradient by up to a quarter, or by 0.04 × 10²¹ V/m² where it is small.", "The remaining notes are on the crystal's structure and ground state.", "Another structure of this formula, one built by analogy with a form of TiNiSb, in space group F-43m, lies 101 meV per atom below the crystal.", "Another structure of this formula, one from the Materials Project in space group Pnma, lies 96 meV per atom below the crystal."]}, "run_times": {"this_property": ["Our DFT code, r²SCAN single point with electric field gradients (3 atoms, 21,870 k-points): 40 s on 16 vCPUs (Intel Xeon).", "Our DFT code, r²SCAN single point with electric field gradients (3 atoms, 8,800 k-points): 41 s on 4 vCPUs (Intel Xeon).", "Our DFT code, r²SCAN single point (3 atoms, 4,608 k-points): 53 s on 4 vCPUs (Intel Xeon).", "Together these used 17 vCPU-minutes."]}}